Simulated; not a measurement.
{"formula": "Sc5MgBi3", "space_group": "P6_3/mcm", "property": "relaxed structure and formation energy", "method": {"name": "r²SCAN", "program": "dft", "known_error": "On compounds other than oxides and halides in our tests, it missed measured formation enthalpies by 0.06 eV per atom and volumes by 1.6% on average. Its competing phases and elements may have used any of our builds. Put on one zero, their energies agreed within 0.13 meV per atom in nine of ten, but about one magnetic run in fifty ended in another state."}, "notes": ["A learned potential took the relaxation's first steps, and DFT finished it. No distortion of lower symmetry was looked for, except any that an order of spins or orbitals brings, so the crystal may be unstable against one.", "The hull is built from a list of measured and predicted phases of these elements, in the same method. Most of those were relaxed by a learned potential and then loosely by DFT, which in a few left the potential's cell as it was.", "In our tests the cohesive energies of 22 transition metals missed by 0.4 eV per atom on average, and a compound carries its elements' errors in proportion.", "Without spin–orbit coupling, which lowers free atoms of Tl, Pb, Bi and Po, the cohesive energy is too high.", "The states at the Fermi level are averaged over about 0.1 eV.", "A label such as Sc1 counts that element's sites, in the structure's order.", "The formation energy is relative to hcp Sc (ferromagnetic in r²SCAN, unlike the real metal; the moments lower that metal by about 40 meV per Sc atom), hcp Mg and rhombohedral Bi.", "Our list of phases has no other structure of this formula, so none was compared.", "r²SCAN can give a metal moments that are too large, or that the real one lacks, and can choose the wrong order."], "values": {"formation_energy_eV_per_atom": -0.523, "energy_above_hull_meV_per_atom": 109, "cohesive_energy_eV_per_atom": 3.71, "band_gap_eV": 0.0, "states_at_fermi_level_per_eV_per_atom": 0.67, "unenhanced_sommerfeld_coefficient_mJ_per_K2_per_mol_of_atoms": 1.58, "density_g_per_cm3": 6.83, "volume_Å3_per_atom": 23.68, "magnetic_order": "ferromagnetic", "kind_of_order_is_decided_in_this_method": true, "net_moment_μB_per_formula_unit": 4.21, "formation_energy_with_spin_orbit_eV_per_atom": -0.489, "band_gap_with_spin_orbit_eV": 0.0, "states_at_fermi_level_with_spin_orbit_per_eV_per_atom": 0.66, "dimensions_of_bonding": 3, "is_polar": false, "nearest_neighbours_Å": {"Sc–Mg": 2.97, "Sc–Bi": 3.03, "Sc–Sc": 3.07}, "neighbours": {"Sc1": "8 Sc (2 at 3.07 and 6 at 3.57 Å) and 6 Bi at 3.21 Å", "Sc2": "2 Mg at 2.97 Å, 5 Bi (2 at 3.03, 1 at 3.06 and 2 at 3.18 Å) and 4 Sc at 3.57 Å", "Mg": "6 Sc at 2.97 Å and 2 Mg at 3.07 Å", "Bi": "9 Sc at 3.03 to 3.21 Å"}, "shortest_distances_of_other_pairs_Å": {"Mg–Bi": 3.68, "Bi–Bi": 3.81}, "lowest_mixture_of_other_formulas": [{"formula": "Sc5Bi3", "space_group": "Pnma", "share_of_atoms": 0.889, "formation_energy_eV_per_atom": -0.711, "structure_is_from": "the Materials Project"}, {"formula": "Mg", "share_of_atoms": 0.111}], "energy_above_that_mixture_meV_per_atom": 109}, "structure": {"cell": {"a": 8.948, "c": 6.148}, "sites": [["Sc", "4d", "1/3", "2/3", 0], ["Sc", "6g", 0.2844, 0, 0.25], ["Mg", "2b", 0, 0, 0], ["Bi", "6g", 0.6259, 0, 0.25]], "relaxed_in": "r²SCAN", "before_relaxation": {"source": "a calculated one from the Alexandria database", "space_group": "P6_3/mcm", "cell": {"a": 8.943, "c": 6.168}, "sites": [["Sc", "4d", "1/3", "2/3", 0], ["Sc", "6g", 0.2865, 0, 0.25], ["Mg", "2b", 0, 0, 0], ["Bi", "6g", 0.6262, 0, 0.25]]}}, "notes_on_the_results": {"notes": ["The values with spin–orbit coupling rest on a further run, with no atom moved and the spins started along c. All the others leave it out. In our tests on four compounds of Pb, formation energies lay 0.12 eV per atom below measured enthalpies on average without the coupling, and 0.03 below with it. The coupling's change in the states at the Fermi level is only rough, above all near a band's edge, since its tetrahedra aren't corrected for the bands' curvature."]}, "run_times": {"relaxation_and_ground_state": ["The learned potential PET-MAD, first guess at the structure, which DFT may not use (18 atoms): 13 s on 4 vCPUs (AMD EPYC).", "r²SCAN single point, 2 runs (18 atoms): 18 s (175 k-points, light settings) and 49 s (36 k-points, spin-polarised) on 4 vCPUs (Intel Xeon).", "r²SCAN single point, 10 runs (spin-polarised): from 16 s (18 atoms, 175 k-points, light settings) to 95 s (36 atoms, 100 k-points, light settings) on 16 vCPUs (Intel Xeon), summing to 6.7 min.", "r²SCAN relaxation, 2 runs (18 atoms, 150 k-points, spin-polarised): 44 s (5 steps) and 50 s (4 steps) on 16 vCPUs (Intel Xeon).", "r²SCAN single point, 2 runs (18 atoms, 175 k-points, spin-polarised, light settings): 2.3 to 3.0 min each on 16 vCPUs (Intel Xeon).", "r²SCAN single point with band energies (18 atoms, 288 k-points, bands at 78 k-points, spin-polarised): 84 s on 16 vCPUs (Intel Xeon).", "r²SCAN single point with density of states (18 atoms, 80 k-points, 640-point k-mesh for the density of states, spin-polarised): 37 s on 16 vCPUs (Intel Xeon).", "r²SCAN+SOC single point with density of states (18 atoms, 80 k-points, 640-point k-mesh for the density of states): 1.8 min on 16 vCPUs (Intel Xeon).", "Together these used 4.7 vCPU-hours."]}}